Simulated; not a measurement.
{"formula": "K2PtF8", "space_group": "C2/m", "property": "Bader charges", "method": {"name": "r²SCAN, with Bader's analysis of the density", "program": "our DFT code", "known_error": "In our tests on over 100 crystals, our DFT code's and VASP's mean charges of an element differed by 0.01 e in the median, and by about 0.3 e at most, in perchlorates, where our DFT code's match a calculation with all the electrons."}, "notes": ["Sites are numbered by element in the order of the structure's list, and are given only where an element's atoms differ by 0.05 e or more.", "A Bader charge is not an oxidation state: in a salt it's usually smaller, and in an alloy it also counts how the atoms share the space.", "Our own script averages the atoms' charges, and gives any maximum of the density on a bond between two like atoms of a non-metal or metalloid to those atoms.", "The values leave out spin–orbit coupling.", "The remaining notes are on the crystal's structure and ground state.", "The magnetic orders were compared without spin–orbit coupling, which is strong on Pt, and can change which is lowest.", "r²SCAN can choose the wrong magnetic order, or give one to a crystal that really has none."], "caution": "The crystal's structure or ground state is in some doubt; see the notes after the results.", "structure": {"cell": {"a": 11.014, "b": 7.98, "c": 4.914, "beta": 114.12}, "sites": [["K", "4i", 0.3316, 0, 0.695], ["Pt", "2a", 0, 0, 0], ["F", "4i", 0.1046, 0, 0.78], ["F", "4i", 0.4296, 0, 0.2948], ["F", "8j", 0.1162, 0.1653, 0.2551]], "relaxed_in": "r²SCAN", "starting_structure": "a calculated one from the Alexandria database"}, "values": {"mean_charges_e": {"K": 0.92, "Pt": 2.33, "F": -0.52}, "charges_of_unlike_sites_e": {"F1": -0.51, "F2": -0.45, "F3": -0.56}, "mean_basin_volumes_Å3": {"K": 19.3, "Pt": 11.2, "F": 16.5}}, "ground_state": {"method": "r²SCAN", "program": "our DFT code", "energy_above_hull_meV_per_atom": 37, "magnetic_order": "antiferromagnetic", "kind_of_order_is_decided_in_this_method": false}, "notes_on_the_results": {"notes": ["The basins leave out 8% of the cell, where the density is under 0.001 electrons per bohr³.", "The remaining notes are on the crystal's structure and ground state.", "Started from a learned potential's guess instead, DFT relaxes the crystal into another form, with space group C2/m and 16.43 Å³ per atom, which is 4 meV per atom lower.", "Without a U, the gap in r²SCAN of a compound with moments on an open d shell can be several times too narrow.", "By the formula's charges, its Pt has four 5d electrons, and in an octahedron spin–orbit coupling usually leaves such an ion with no moment (J = 0). So the real crystal may well have no moments on Pt, and no order of them. In our tests K₂OsBr₆ and Ba₂YIrO₆ kept their moments even with the coupling, though both are really non-magnetic (Warzanowski et al., doi:10.1103/PhysRevB.108.125120, 2023; and Hammerath et al., arXiv:1707.06027, 2017)."]}, "run_times": {"this_property": ["Our DFT code, r²SCAN single point with Bader charges (22 atoms, 288 k-points, spin-polarised): 4.4 min on 16 vCPUs (Intel Xeon)."]}}